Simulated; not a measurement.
{"formula": "MgAl2O4", "space_group": "Fd-3m", "property": "cell", "units": {"volume": "Å³ per atom", "a": "Å"}, "notes": ["The measured volume is a single paper's, mostly at room temperature, and other papers' can differ from it by 1 or 2%.", "A calculated cell leaves out zero-point and thermal expansion, unless its method names them.", "The starting structure is a measured one from the Crystallography Open Database, with 14 atoms in the primitive cell.", "A method without structure_from relaxed the crystal itself. Its time sums all of its runs on this crystal, with any search of magnetic orders. A method with structure_from starts from that ground state, whose runs its time leaves out, and so does one with relaxed_again_from, which then relaxes the crystal by its own method. Runs on elements and free atoms, which many crystals share, are mostly left out too. Machines differ, so like runs' times can differ severalfold. K-points are counted before symmetry."], "calculated": {"learned potentials": [{"method": "MACE-MPA-0 (a learned potential that was trained on PBE), at its own relaxed structure and not DFT's", "program": "UPET 0.3.1; MACE 0.3.16; ASE 3.30", "calculation": "a look by learned potentials", "values": {"volume": 9.7}, "vCPU_hours": 0.93, "longest_run": "The learned potentials MACE-MPA-0, PET-MAD, PET-OMat and PET-OMATPES, relaxation in each (68 atoms): 82 s on 4 vCPUs (AMD EPYC)", "time_is_shared_with": ["PET-MAD", "PET-OMATPES", "PET-OMat"]}, {"method": "PET-MAD (a learned potential that was trained on r²SCAN), at its own relaxed structure and not DFT's", "program": "UPET 0.3.1; MACE 0.3.16; ASE 3.30", "calculation": "a look by learned potentials", "values": {"volume": 9.41}, "vCPU_hours": 0.93, "longest_run": "The learned potentials MACE-MPA-0, PET-MAD, PET-OMat and PET-OMATPES, relaxation in each (68 atoms): 82 s on 4 vCPUs (AMD EPYC)", "time_is_shared_with": ["PET-OMATPES", "PET-OMat", "MACE-MPA-0"]}, {"method": "PET-OMat (a learned potential that was trained on PBE), at its own relaxed structure and not DFT's", "program": "UPET 0.3.1; MACE 0.3.16; ASE 3.30", "calculation": "a look by learned potentials", "values": {"volume": 9.74}, "vCPU_hours": 0.93, "longest_run": "The learned potentials MACE-MPA-0, PET-MAD, PET-OMat and PET-OMATPES, relaxation in each (68 atoms): 82 s on 4 vCPUs (AMD EPYC)", "time_is_shared_with": ["PET-MAD", "PET-OMATPES", "MACE-MPA-0"]}, {"method": "PET-OMATPES (a learned potential that was trained on r²SCAN), at its own relaxed structure and not DFT's", "program": "UPET 0.3.1; MACE 0.3.16; ASE 3.30", "calculation": "a look by learned potentials", "values": {"volume": 9.42}, "vCPU_hours": 0.93, "longest_run": "The learned potentials MACE-MPA-0, PET-MAD, PET-OMat and PET-OMATPES, relaxation in each (68 atoms): 82 s on 4 vCPUs (AMD EPYC)", "time_is_shared_with": ["PET-MAD", "PET-OMat", "MACE-MPA-0"]}], "the local density approximation": [{"method": "LDA", "program": "our DFT code", "values": {"volume": 9.22, "a": 8.023}, "vCPU_hours": 0.026, "longest_run": "Our DFT code, LDA single point with band energies (14 atoms, 4×4×4 k-mesh, bands at 33 k-points): 11 s on 4 vCPUs (Intel Xeon)"}], "GGAs": [{"method": "AM05", "program": "VASP 6.6.1", "values": {"volume": 9.54, "a": 8.115}}, {"method": "BLYP", "program": "our DFT code", "values": {"volume": 9.88, "a": 8.209}, "vCPU_hours": 0.02, "longest_run": "Our DFT code, BLYP relaxation (14 atoms, 4×4×4 k-mesh, 7 steps): 6 s on 4 vCPUs (Intel Xeon)"}, {"method": "PBE", "program": "VASP 6.6.1", "values": {"volume": 9.73, "a": 8.169}}, {"method": "PBE", "program": "our DFT code", "values": {"volume": 9.73, "a": 8.169}, "vCPU_hours": 0.022, "longest_run": "Our DFT code, PBE single point (14 atoms, 7×7×7 k-mesh): 6 s on 4 vCPUs (Intel Xeon)"}, {"method": "PBEsol", "program": "our DFT code", "values": {"volume": 9.51, "a": 8.106}, "vCPU_hours": 0.022, "longest_run": "Our DFT code, PBEsol single point with band energies (14 atoms, 4×4×4 k-mesh, bands at 33 k-points): 10 s on 4 vCPUs (Intel Xeon)"}, {"method": "PBEsol", "program": "VASP 6.6.1", "values": {"volume": 9.52, "a": 8.109}}, {"method": "revPBE", "program": "our DFT code", "values": {"volume": 9.92, "a": 8.219}, "vCPU_hours": 0.026, "longest_run": "Our DFT code, revPBE single point with band energies (14 atoms, 4×4×4 k-mesh, bands at 33 k-points): 10 s on 4 vCPUs (Intel Xeon)"}, {"method": "RPBE", "program": "our DFT code", "values": {"volume": 9.97, "a": 8.235}, "vCPU_hours": 0.023, "longest_run": "Our DFT code, RPBE single point (14 atoms, 7×7×7 k-mesh): 6 s on 4 vCPUs (Intel Xeon)"}, {"method": "PBEsol, at 300 K with vibrations, on the crystal relaxed again in that", "program": "Our DFT code; the learned potential PET-OMAD; the learned potential PET-MAD; the learned potential PET-OMat", "relaxed_again_from": "r²SCAN", "calculation": "quasi-harmonic phonons", "notes": ["Learned potentials only chose its wavevectors and screened its stability."], "values": {"volume": 9.63}, "details": {"volume": "and 9.51 without them"}, "vCPU_hours": 0.37, "longest_run": "Our DFT code, PBEsol single point (28 atoms, 36 k-points): 31 s on 4 vCPUs (Intel Xeon)"}], "GGAs with dispersion forces": [{"method": "BEEF-vdW", "program": "VASP 6.6.1", "values": {"volume": 9.78, "a": 8.182}}, {"method": "optB86b-vdW", "program": "VASP 6.6.1", "values": {"volume": 9.59, "a": 8.129}}, {"method": "optB88-vdW", "program": "VASP 6.6.1", "values": {"volume": 9.63, "a": 8.139}}, {"method": "PBE+D3", "program": "our DFT code", "values": {"volume": 9.53, "a": 8.112}, "vCPU_hours": 0.022, "longest_run": "Our DFT code, PBE+D3 relaxation (14 atoms, 4×4×4 k-mesh, 5 steps): 6 s on 4 vCPUs (Intel Xeon)"}, {"method": "rev-vdW-DF2", "program": "VASP 6.6.1", "values": {"volume": 9.6, "a": 8.132}}, {"method": "revPBE+D3", "program": "our DFT code", "values": {"volume": 9.51, "a": 8.105}, "vCPU_hours": 0.028, "longest_run": "Our DFT code, revPBE+D3 single point (14 atoms, 7×7×7 k-mesh): 7 s on 4 vCPUs (Intel Xeon)"}, {"method": "rVV10", "program": "VASP 6.6.1", "values": {"volume": 9.79, "a": 8.184}}, {"method": "vdW-DF-cx", "program": "VASP 6.6.1", "values": {"volume": 9.58, "a": 8.126}}, {"method": "vdW-DF2", "program": "VASP 6.6.1", "values": {"volume": 9.99, "a": 8.24}}, {"method": "vdW-DF3-opt2", "program": "VASP 6.6.1", "values": {"volume": 9.57, "a": 8.124}}], "meta-GGAs": [{"method": "LAK", "program": "VASP 6.6.1", "values": {"volume": 9.49, "a": 8.101}}, {"method": "MS2", "program": "VASP 6.6.1", "values": {"volume": 9.42, "a": 8.079}}, {"method": "revTPSS", "program": "VASP 6.6.1", "values": {"volume": 9.58, "a": 8.124}}, {"method": "r²SCAN", "program": "our DFT code", "values": {"volume": 9.43, "a": 8.084}, "vCPU_hours": 0.024, "longest_run": "Our DFT code, r²SCAN single point (14 atoms, 4×4×4 k-mesh, spin-polarised): 8 s on 4 vCPUs (Intel Xeon)"}, {"method": "r²SCAN", "program": "VASP 6.6.1", "values": {"volume": 9.41, "a": 8.077}}, {"method": "r²SCAN", "program": "ABINIT 10.8.3", "values": {"volume": 9.47, "a": 8.094}}, {"method": "r²SCAN+D3", "program": "our DFT code", "values": {"volume": 9.35, "a": 8.059}, "vCPU_hours": 0.027, "longest_run": "Our DFT code, r²SCAN+D3 single point (14 atoms, 4×4×4 k-mesh, spin-polarised): 7 s on 4 vCPUs (Intel Xeon)"}, {"method": "r²SCAN+D4", "program": "our DFT code", "values": {"volume": 9.36, "a": 8.064}, "vCPU_hours": 0.038, "longest_run": "Our DFT code, r²SCAN+D4 relaxation (14 atoms, 4×4×4 k-mesh, 4 steps): 11 s on 4 vCPUs (Intel Xeon)"}, {"method": "r²SCAN+rVV10", "program": "our DFT code", "values": {"volume": 9.39, "a": 8.07}, "vCPU_hours": 0.037, "longest_run": "Our DFT code, r²SCAN+rVV10 relaxation (14 atoms, 4×4×4 k-mesh, 4 steps): 11 s on 4 vCPUs (Intel Xeon)"}, {"method": "SCAN", "program": "VASP 6.6.1", "values": {"volume": 9.36, "a": 8.063}}, {"method": "r²SCAN, at 300 K with vibrations", "program": "Our DFT code; the learned potential PET-OMAD; the learned potential PET-MAD; the learned potential PET-OMat", "structure_from": "r²SCAN", "calculation": "quasi-harmonic phonons", "notes": ["Learned potentials only chose its wavevectors and screened its stability."], "values": {"volume": 9.54}, "details": {"volume": "and 9.43 without them"}, "vCPU_hours": 0.45, "longest_run": "Our DFT code, r²SCAN single point (28 atoms, 36 k-points): 29 s on 4 vCPUs (Intel Xeon)"}], "hybrid functionals": [{"method": "B3LYP", "program": "our DFT code", "values": {"volume": 9.56, "a": 8.119}, "vCPU_hours": 0.13, "longest_run": "Our DFT code, r²SCAN single point with band energies (14 atoms, 4×4×4 k-mesh, bands at 33 k-points): 15 s on 4 vCPUs (Intel Xeon)"}, {"method": "HSE06", "program": "our DFT code", "values": {"volume": 9.41, "a": 8.077}, "vCPU_hours": 0.34, "longest_run": "Our DFT code, HSE06 relaxation (14 atoms, 3×3×3 k-mesh, 4 steps): 60 s on 16 vCPUs (Intel Xeon)"}, {"method": "HSE06", "program": "VASP 6.6.1", "values": {"volume": 9.41, "a": 8.079}}, {"method": "HSE06+D3", "program": "our DFT code", "values": {"volume": 9.19, "a": 8.015}, "vCPU_hours": 0.16, "longest_run": "Our DFT code, HSE06+D3 relaxation (14 atoms, 3×3×3 k-mesh, 4 steps): 15 s on 16 vCPUs (Intel Xeon)"}, {"method": "HSEsol", "program": "our DFT code", "values": {"volume": 9.26, "a": 8.034}, "vCPU_hours": 0.45, "longest_run": "Our DFT code, HSEsol relaxation (14 atoms, 3×3×3 k-mesh, 4 steps): 87 s on 16 vCPUs (Intel Xeon)"}, {"method": "PBE0", "program": "our DFT code", "values": {"volume": 9.41, "a": 8.077}, "vCPU_hours": 0.18, "longest_run": "Our DFT code, PBE0 single point with band energies (14 atoms, 4×4×4 k-mesh, bands at 1 k-point): 20 s on 16 vCPUs (Intel Xeon)"}, {"method": "r²SCAN0", "program": "our DFT code", "values": {"volume": 9.25, "a": 8.03}, "vCPU_hours": 0.14, "longest_run": "Our DFT code, r²SCAN0 relaxation (14 atoms, 3×3×3 k-mesh, 4 steps): 15 s on 16 vCPUs (Intel Xeon)"}, {"method": "r²SCANh", "program": "our DFT code", "values": {"volume": 9.36, "a": 8.062}, "vCPU_hours": 0.12, "longest_run": "Our DFT code, r²SCANh relaxation (14 atoms, 3×3×3 k-mesh, 4 steps): 12 s on 16 vCPUs (Intel Xeon)"}], "quantum Monte Carlo and coupled clusters": [{"method": "AFQMC", "program": "Our DFT code; VASP 6.6.1", "structure_from": "r²SCAN", "calculation": "AFQMC on the volume", "qualified_as": {"volume": "in a supercell of 14 atoms, carried to the infinite crystal by the RPA"}, "uncertainty_of_the_calculation": {"volume": 0.1}, "notes": ["Our DFT code calculated the energy by auxiliary-field quantum Monte Carlo (AFQMC) at 8.54, 9.43 and 10.43 Å³ per atom, in a supercell of 14 atoms at one k-point, with a basis made from PBEsol's orbitals. VASP carried it to the infinite crystal by the random-phase approximation (RPA) on Hartree–Fock orbitals. At each volume, r²SCAN relaxed the atoms.", "Correlation in the outer cores of Al and As is left out here, and in tests with the RPA that omission enlarged three compounds' volumes by 0.7 to 2.5%."], "values": {"volume": 9.51}}]}, "without_a_value": [{"methods": ["r²SCAN-L in VASP"], "why": "Our set-up doesn't run it."}, {"methods": ["OFR2 in VASP"], "why": "Our set-up doesn't run it."}]}